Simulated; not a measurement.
{"series": "Guests making the same hops into vacancies of amorphous Ta₄N, in which only the guest changes", "guest": "Mo", "host": "amorphous Ta₄N", "what": "One Mo atom on a site of Ta, hopping into a vacancy of that site's element beside it. A real glass needn't diffuse by vacancies, which can close up, above all when it's warm.", "method": "Plane-wave PAW DFT in our DFT code, in neutral cells at the host's own lattice, with a Gaussian smearing of 0.1 eV and no vibrational terms. r²SCAN relaxed the atoms to about 0.025 eV/Å, and ran climbing-image elastic bands to 0.06, at the one k-point (¼, ¼, ¼) and without the program's default test that a top has only one unstable direction. Its energies are single points with a search for lower electronic states, on a shifted 2×2×2 mesh, with a smooth cutoff centred on 510 eV, and are extrapolated to no smearing. PBEsol and RPBE have the same structures, scaled to the host's volume in that functional, with no relaxation or search of their own, so a very low barrier can come out negative. They start from r²SCAN's state, or for a foreign guest from V to Ni afresh, with a moment on it.", "search": "The learned potential PET-MAD-S 1.6 tried 24 random vacancies, each with up to three of its nearest like atoms. 21 stayed open at both ends of a hop with a barrier, and each took its easiest such hop. r²SCAN ran 12 of them for the host's own atom, and these are among those that it confirmed. So they aren't a fair sample of all its sites, and probably favour that atom over a guest. A guest starts from that atom's band. The potential also relaxed three bowed paths for it, and r²SCAN ran the lowest that went another way, if that was about as low. Other neighbours' hops, and the vacancy's way back round the guest, weren't tried.", "definitions": "The substitution energy is that of exchanging a host atom for the guest, with both elements as reservoirs. It and the binding count from any lower state to which the host relaxed once its atom was put back (host_settled_by_eV). A vacancy's formation energy is against its own element too. The binding is positive where the guest makes the vacancy cheaper to form. The barrier is the path's top over its start. The activation over the host's own atom is the guest's barrier, less that atom's on the same hop and less the binding. An element's reference is its crystal, relaxed in each functional: body-centred cubic Mo; body-centred cubic Ta. A rate is (kT/h) exp(−barrier/kT), with that prefactor assumed, for a guest that is already at the start. It ignores the hop back, and so is no rate of diffusion. Neighbours lie within 0.45 Å of the sum of the two covalent radii. Charges and volumes are Bader's, and are null where the program warned of unstable basins at or beside the guest, and for Be, whose charges proved erratic. Moments are Hirshfeld's, and in a host that is otherwise no magnet a small one on the cell alone may be an artefact. atoms_near lists those within 3.6 Å of the guest, by their x, y and z from it in Å. band is at the one k-point, and gives each image's distance of the guest from its start in Å, and its energy in eV. Of the other bands, an unfinished one was usually stopped as too high, so its top is no saddle, and one to no well ends under 0.05 eV below its top. band's_warnings are the program's own codes. estimated_change_at_a_relaxed_volume_eV comes from the pressures and the bulk modulus, and isn't included in any value.", "lab_check": "This sort of host hasn't been checked. In metallic glasses, changes between guests in the main method's mean activation over the host's own atom missed those in measured activation energies of diffusion by 105% of their size.", "known_errors": "Sites differ, and one guest's barriers in one host scatter by a median 60% of their mean. A missed path leaves a barrier too high. Twice as many bowed paths from another seed moved 48 barriers by a mean of 0.000 eV (0.0% of their mean size). Going from the one k-point to the mesh moved 1309 barriers of voids and vacancies by a mean of 0.05 eV (5% of their mean size), and a 3×3×3 mesh then moved 16 voids' barriers by a mean of 0.02 eV (1% of their mean size). VASP's r²SCAN, on the same structures, differed from 23 barriers by a mean of 0.005 eV (0.5% of their mean size). The test of a top's order left 13 voids' barriers unchanged, 12 of them in metallic glasses. Three more, in trial cells of nitrides, gave no comparison, as the repeat found a lower start. No larger cell was tried.", "the_host": {"cells": "3 periodic cells with no surface, chosen from four or five for a low energy and no strong Bragg peak, though so small a cell can be partly ordered or demixed. Learned potentials quenched them from the melt (NEP89, under 1 GPa, at about 200 K/ps; PET-MAD-S 1.6 at about 300 K/ps), with springs to keep hot anions from pairing. The learned PET-MAD-S 1.6 annealed each briefly and kept whichever of 650 or more local disturbances, swaps of unlike atoms among them, lowered it, and r²SCAN relaxed it to about zero stress. Such a glass can still settle further, and a deposited film can be more porous, less pure or crystalline.", "atoms_in_a_cell": {"N": 20, "Ta": 80}, "in_r²SCAN_without_spin": {"density_g_cm3": 15.5, "one_cell's_rough_bulk_modulus_GPa": 220, "states_at_the_Fermi_level_per_eV_and_atom": 0.56, "mean_Bader_charges_e": {"N": -1.79, "Ta": 0.45}}}, "over_the_hops": {"on_Ta_sites": {"substitution_energy_eV": {"count": 4, "mean": {"r²SCAN": 0.3, "PBEsol": 0.27, "RPBE": 0.26}, "r²SCAN's_range": [-0.04, 0.61], "r²SCAN's_standard_error": 0.13, "methods'_agreement_beyond_0.05_eV": {"on_each_member's_sign": {"agree": 3, "disagree": 0, "too_close_to_tell": 1}, "on_each_pair's_order": {"agree": 5, "disagree": 0, "too_close_to_tell": 1}}}, "binding_to_the_vacancy_eV": {"count": 4, "mean": {"r²SCAN": -0.13, "PBEsol": -0.15, "RPBE": -0.14}, "r²SCAN's_range": [-0.35, 0.19], "r²SCAN's_standard_error": 0.12, "methods'_agreement_beyond_0.05_eV": {"on_each_member's_sign": {"agree": 4, "disagree": 0}, "on_each_pair's_order": {"agree": 5, "disagree": 0, "too_close_to_tell": 1}}}, "barrier_eV": {"count": 4, "mean": {"r²SCAN": 1.08, "PBEsol": 1.01, "RPBE": 1.02}, "r²SCAN's_range": [0.53, 1.91], "r²SCAN's_standard_error": 0.3, "methods'_agreement_beyond_0.05_eV": {"on_each_member's_sign": {"agree": 4, "disagree": 0}, "on_each_pair's_order": {"agree": 6, "disagree": 0}}}, "activation_over_the_host's_own_atom_eV": {"count": 4, "mean": {"r²SCAN": 0.43, "PBEsol": 0.42, "RPBE": 0.4}, "r²SCAN's_range": [0.08, 0.66], "r²SCAN's_standard_error": 0.12, "methods'_agreement_beyond_0.05_eV": {"on_each_member's_sign": {"agree": 4, "disagree": 0}, "on_each_pair's_order": {"agree": 4, "disagree": 0, "too_close_to_tell": 2}}}}}, "hops": [{"hop": 1, "cell": 1, "between_sites_of": "Ta", "barrier_eV": {"r²SCAN": 1.91, "PBEsol": 1.77, "RPBE": 1.79}, "end_over_start_eV": {"r²SCAN": 0.12, "PBEsol": 0.01, "RPBE": 0.19}, "substitution_energy_eV": {"r²SCAN": 0.61, "PBEsol": 0.58, "RPBE": 0.56}, "binding_to_the_vacancy_eV": {"r²SCAN": -0.3, "PBEsol": -0.27, "RPBE": -0.28}, "activation_over_the_host's_own_atom_eV": {"r²SCAN": 0.66, "PBEsol": 0.57, "RPBE": 0.56}, "barrier_of_the_host's_own_atom_eV": {"r²SCAN": 1.56, "PBEsol": 1.47, "RPBE": 1.51}, "vacancy's_formation_energy_with_no_guest_eV": {"r²SCAN": 3.41, "PBEsol": 3.53, "RPBE": 2.99}, "log10_of_the_hop's_rate_per_s": {"100 °C": {"r²SCAN": -12.9, "PBEsol": -11.0, "RPBE": -11.3, "spread": 1.9}, "400 °C": {"r²SCAN": -1.2, "PBEsol": -0.1, "RPBE": -0.3, "spread": 1.1}}, "in_r²SCAN": {"with_no_vacancy": {"distance_from_the_site_Å": 0.1, "neighbours": {"N": {"count": 2, "shortest_Å": 2.22, "mean_Å": 2.36}, "Ta": {"count": 13, "shortest_Å": 2.8, "mean_Å": 3.09}}, "charge_e": -0.21, "volume_Å³": 18.4, "moment_μB": 0.0}, "at_the_start": {"neighbours": {"N": {"count": 2, "shortest_Å": 2.11, "mean_Å": 2.24}, "Ta": {"count": 12, "shortest_Å": 2.72, "mean_Å": 3.12}}, "charge_e": 0.14, "volume_Å³": 18.6, "moment_μB": 0.0, "atoms_near": "N -1.82 0.89 -0.60; N -0.27 -0.87 -2.19; Ta 1.31 2.31 0.60; Ta 1.92 -2.12 0.39; Ta -0.38 1.32 2.67; Ta 2.83 0.60 -0.86; Ta -0.05 -1.71 2.50; Ta -2.86 0.14 1.09; Ta -1.43 2.70 0.39; Ta -2.31 -0.71 -1.90; Ta 1.71 -1.22 -2.63; Ta -0.37 -2.91 -1.66; Ta 2.60 0.08 2.18; Ta -1.60 -2.99 0.77; N 1.95 0.91 -2.78"}, "at_the_top": {"neighbours": {"N": {"count": 3, "shortest_Å": 2.06, "mean_Å": 2.15}, "Ta": {"count": 10, "shortest_Å": 2.75, "mean_Å": 3.23}}, "charge_e": 0.73, "volume_Å³": 18.1, "moment_μB": 0.0, "atoms_near": "N -2.00 0.41 0.29; N -0.47 -1.45 -1.45; N 1.58 0.36 -1.64; Ta 1.19 1.86 1.64; Ta 2.76 0.10 0.18; Ta 1.61 -1.83 -1.68; Ta -2.50 -1.23 -1.02; Ta -1.58 2.19 1.31; Ta 1.66 -2.57 1.35; Ta -0.54 -3.41 -0.69"}, "moving_most_across_the_top": "the guest", "at_the_end": {"neighbours": {"N": {"count": 3, "shortest_Å": 2.17, "mean_Å": 2.21}, "Ta": {"count": 13, "shortest_Å": 3.0, "mean_Å": 3.21}}, "charge_e": 0.54, "volume_Å³": 17.4, "moment_μB": 0.0}, "jump_Å": 2.6, "neighbours_left_behind": 7, "other_atoms_that_moved_over_1_Å": [], "band": [[0.0, 0.0], [0.0, 0.02], [0.3, 0.37], [1.1, 1.93], [2.1, 0.62], [2.6, 0.0], [2.6, 0.11]], "band's_warnings": ["neb_end_point"], "moved_with_spin": false, "rise_in_the_cell's_pressure_from_start_to_top_GPa": 0.29, "estimated_change_at_a_relaxed_volume_eV": {"barrier": 0.0}}}, {"hop": 2, "cell": 1, "between_sites_of": "Ta", "barrier_eV": {"r²SCAN": 0.53, "PBEsol": 0.55, "RPBE": 0.47}, "end_over_start_eV": {"r²SCAN": -0.1, "PBEsol": -0.04, "RPBE": -0.17}, "substitution_energy_eV": {"r²SCAN": 0.34, "PBEsol": 0.31, "RPBE": 0.29}, "binding_to_the_vacancy_eV": {"r²SCAN": -0.35, "PBEsol": -0.38, "RPBE": -0.35}, "activation_over_the_host's_own_atom_eV": {"r²SCAN": 0.51, "PBEsol": 0.55, "RPBE": 0.49}, "barrier_of_the_host's_own_atom_eV": {"r²SCAN": 0.37, "PBEsol": 0.37, "RPBE": 0.33}, "vacancy's_formation_energy_with_no_guest_eV": {"r²SCAN": 1.6, "PBEsol": 1.64, "RPBE": 1.47}, "log10_of_the_hop's_rate_per_s": {"100 °C": {"r²SCAN": 5.8, "PBEsol": 5.5, "RPBE": 6.5, "spread": 1.0}, "400 °C": {"r²SCAN": 9.2, "PBEsol": 9.1, "RPBE": 9.6, "spread": 0.5}}, "in_r²SCAN": {"with_no_vacancy": {"distance_from_the_site_Å": 0.0, "neighbours": {"N": {"count": 2, "shortest_Å": 2.11, "mean_Å": 2.2}, "Ta": {"count": 11, "shortest_Å": 2.68, "mean_Å": 2.97}}, "charge_e": -0.15, "volume_Å³": 17.6, "moment_μB": 0.0}, "at_the_start": {"neighbours": {"N": {"count": 2, "shortest_Å": 2.2, "mean_Å": 2.25}, "Ta": {"count": 11, "shortest_Å": 2.7, "mean_Å": 3.09}}, "charge_e": 0.04, "volume_Å³": 19.2, "moment_μB": 0.0, "atoms_near": "N 0.06 2.08 -0.72; N -2.29 0.15 -0.18; Ta 2.16 -1.62 0.05; Ta 2.04 1.51 -1.15; Ta -1.87 -0.55 -2.25; Ta -0.42 -2.60 -1.44; Ta -2.03 2.18 -0.54; Ta 2.41 0.68 1.81; Ta -2.49 -1.81 0.31; Ta 0.38 2.72 1.44; Ta 1.11 -0.86 -2.83; Ta -0.35 1.93 -2.88"}, "at_the_top": {"neighbours": {"N": {"count": 1, "shortest_Å": 2.36, "mean_Å": 2.36}, "Ta": {"count": 12, "shortest_Å": 2.69, "mean_Å": 3.16}}, "charge_e": -0.1, "volume_Å³": 20.2, "moment_μB": 0.0, "atoms_near": "N -2.09 0.40 -1.00; Ta 2.23 -1.31 -0.73; Ta -0.45 -2.57 1.03; N 0.15 2.41 -1.56; Ta -2.37 -1.62 -0.58; Ta 2.57 1.00 1.04; Ta 0.49 3.01 0.61; Ta 0.39 1.27 2.88; Ta 1.57 -1.34 2.43; Ta -0.26 -2.31 -2.32; Ta 2.06 1.78 -1.92; Ta -1.91 2.47 -1.36; Ta -1.73 -0.23 -3.03; Ta -3.34 0.86 0.68"}, "moving_most_across_the_top": "the guest", "at_the_end": {"neighbours": {"N": {"count": 1, "shortest_Å": 2.63, "mean_Å": 2.63}, "Ta": {"count": 12, "shortest_Å": 2.55, "mean_Å": 3.12}}, "charge_e": -0.28, "volume_Å³": 20.4, "moment_μB": 0.0}, "jump_Å": 2.3, "neighbours_left_behind": 7, "other_atoms_that_moved_over_1_Å": [], "band": [[0.0, 0.0], [0.4, 0.23], [0.9, 0.53], [1.3, 0.42], [1.6, 0.41], [2.1, 0.05], [2.3, -0.13]], "moved_with_spin": false, "rise_in_the_cell's_pressure_from_start_to_top_GPa": -0.23, "estimated_change_at_a_relaxed_volume_eV": {"barrier": -0.02}}}, {"hop": 3, "cell": 2, "between_sites_of": "Ta", "barrier_eV": {"r²SCAN": 0.83, "PBEsol": 0.81, "RPBE": 0.77}, "end_over_start_eV": {"r²SCAN": -1.59, "PBEsol": -1.54, "RPBE": -1.52}, "substitution_energy_eV": {"r²SCAN": 0.3, "PBEsol": 0.28, "RPBE": 0.27}, "binding_to_the_vacancy_eV": {"r²SCAN": 0.19, "PBEsol": 0.14, "RPBE": 0.14}, "activation_over_the_host's_own_atom_eV": {"r²SCAN": 0.08, "PBEsol": 0.12, "RPBE": 0.1}, "barrier_of_the_host's_own_atom_eV": {"r²SCAN": 0.56, "PBEsol": 0.56, "RPBE": 0.53}, "vacancy's_formation_energy_with_no_guest_eV": {"PBEsol": 4.45, "RPBE": 4.03}, "log10_of_the_hop's_rate_per_s": {"100 °C": {"r²SCAN": 1.6, "PBEsol": 1.9, "RPBE": 2.5, "spread": 0.9}, "400 °C": {"r²SCAN": 6.9, "PBEsol": 7.1, "RPBE": 7.4, "spread": 0.5}}, "in_r²SCAN": {"with_no_vacancy": {"distance_from_the_site_Å": 0.1, "neighbours": {"N": {"count": 1, "shortest_Å": 2.23, "mean_Å": 2.23}, "Ta": {"count": 11, "shortest_Å": 2.78, "mean_Å": 3.0}}, "charge_e": -0.35, "volume_Å³": 18.8, "moment_μB": 0.0}, "at_the_start": {"neighbours": {"N": {"count": 1, "shortest_Å": 2.28, "mean_Å": 2.28}, "Ta": {"count": 10, "shortest_Å": 2.64, "mean_Å": 3.02}}, "charge_e": -0.29, "volume_Å³": 20.3, "moment_μB": 0.0, "atoms_near": "N 2.04 0.46 0.92; Ta 0.18 -2.63 0.11; Ta -1.88 -1.01 1.69; Ta 1.06 -0.44 2.52; Ta -1.62 0.67 -2.15; Ta -0.95 1.63 2.17; Ta 0.81 2.07 -2.10; Ta 2.94 0.53 -0.92; N 0.00 3.04 1.02; Ta -3.30 0.47 -0.22; Ta -2.32 -2.32 -1.01; Ta -1.39 3.19 -0.52"}, "at_the_top": {"neighbours": {"N": {"count": 2, "shortest_Å": 2.28, "mean_Å": 2.48}, "Ta": {"count": 8, "shortest_Å": 2.55, "mean_Å": 3.0}}, "charge_e": 0.03, "volume_Å³": 20.1, "moment_μB": 0.0, "atoms_near": "N 1.51 0.90 1.46; Ta -0.41 -2.26 1.11; N 0.75 -2.31 -1.10; Ta -2.12 1.19 -1.30; Ta 2.61 1.03 -0.29; Ta 0.33 2.57 -1.27; Ta 2.47 -1.77 -0.11; Ta 0.54 0.02 3.01; Ta -2.37 -0.47 2.42; Ta -2.92 -1.84 -0.21"}, "moving_most_across_the_top": "the guest", "at_the_end": {"neighbours": {"N": {"count": 2, "shortest_Å": 2.1, "mean_Å": 2.11}, "Ta": {"count": 12, "shortest_Å": 2.61, "mean_Å": 3.04}}, "charge_e": -0.04, "volume_Å³": 17.6, "moment_μB": 0.0}, "jump_Å": 2.89, "neighbours_left_behind": 7, "other_atoms_that_moved_over_1_Å": ["Ta 1.6"], "band": [[0.0, 0.0], [0.4, 0.36], [1.0, 0.79], [1.4, 0.77], [2.2, -0.33], [2.8, -1.39], [2.9, -1.46], [2.9, -1.6]], "moved_with_spin": false, "rise_in_the_cell's_pressure_from_start_to_top_GPa": -0.19, "estimated_change_at_a_relaxed_volume_eV": {"barrier": -0.01}}, "notes_on_the_results": {"doubts": ["At the end, a host atom lies over 1 Å from its place in the hop of the host's own atom."]}}, {"hop": 4, "cell": 3, "between_sites_of": "Ta", "barrier_eV": {"r²SCAN": 1.05, "PBEsol": 0.91, "RPBE": 1.04}, "end_over_start_eV": {"r²SCAN": -1.25, "PBEsol": -1.41, "RPBE": -1.14}, "substitution_energy_eV": {"r²SCAN": -0.04, "PBEsol": -0.08, "RPBE": -0.09}, "binding_to_the_vacancy_eV": {"r²SCAN": -0.07, "PBEsol": -0.07, "RPBE": -0.07}, "activation_over_the_host's_own_atom_eV": {"r²SCAN": 0.49, "PBEsol": 0.43, "RPBE": 0.47}, "barrier_of_the_host's_own_atom_eV": {"r²SCAN": 0.63, "PBEsol": 0.56, "RPBE": 0.64}, "vacancy's_formation_energy_with_no_guest_eV": {"r²SCAN": 2.87, "PBEsol": 2.98, "RPBE": 2.57}, "log10_of_the_hop's_rate_per_s": {"100 °C": {"r²SCAN": -1.3, "PBEsol": 0.6, "RPBE": -1.2, "spread": 1.9}, "400 °C": {"r²SCAN": 5.3, "PBEsol": 6.3, "RPBE": 5.4, "spread": 1.0}}, "in_r²SCAN": {"with_no_vacancy": {"distance_from_the_site_Å": 0.0, "neighbours": {"N": {"count": 2, "shortest_Å": 2.06, "mean_Å": 2.06}, "Ta": {"count": 10, "shortest_Å": 2.6, "mean_Å": 2.89}}, "charge_e": -0.23, "volume_Å³": 17.0, "moment_μB": 0.0}, "at_the_start": {"neighbours": {"N": {"count": 2, "shortest_Å": 2.04, "mean_Å": 2.05}, "Ta": {"count": 9, "shortest_Å": 2.6, "mean_Å": 2.89}}, "charge_e": -0.12, "volume_Å³": 18.4, "moment_μB": 0.0, "atoms_near": "N 1.72 0.78 -0.78; N -1.10 -1.39 1.05; Ta 1.21 2.15 0.83; Ta 1.40 -1.05 -1.95; Ta -0.83 0.28 2.56; Ta -1.45 0.46 -2.26; Ta -2.77 -0.16 0.29; Ta -1.23 -2.32 -0.98; Ta -1.55 2.66 -0.21; Ta 0.91 2.21 -2.33; Ta 0.70 -2.91 1.52"}, "at_the_top": {"neighbours": {"N": {"count": 2, "shortest_Å": 2.06, "mean_Å": 2.1}, "Ta": {"count": 8, "shortest_Å": 2.54, "mean_Å": 3.03}}, "charge_e": 0.34, "volume_Å³": 18.6, "moment_μB": 0.0, "atoms_near": "N -1.81 -0.74 0.66; N 0.63 1.50 -1.38; Ta 0.36 -0.31 -2.49; Ta -0.26 -2.42 1.28; Ta 0.31 2.72 0.31; Ta -1.57 0.93 2.10; Ta -1.98 -1.64 -1.32; N 1.85 -2.02 1.19; Ta 2.55 -1.91 -1.20; Ta -3.49 0.45 -0.13"}, "moving_most_across_the_top": "the guest", "at_the_end": {"neighbours": {"N": {"count": 2, "shortest_Å": 2.08, "mean_Å": 2.15}, "Ta": {"count": 12, "shortest_Å": 2.94, "mean_Å": 3.15}}, "charge_e": 0.21, "volume_Å³": 18.8, "moment_μB": 0.0}, "jump_Å": 2.85, "neighbours_left_behind": 6, "other_atoms_that_moved_over_1_Å": [], "band": [[0.0, 0.0], [0.1, 0.09], [0.6, 0.54], [1.2, 0.99], [1.7, 0.46], [2.1, -0.14], [2.6, -1.13], [2.9, -1.38]], "moved_with_spin": false, "rise_in_the_cell's_pressure_from_start_to_top_GPa": -0.92, "estimated_change_at_a_relaxed_volume_eV": {"barrier": -0.05}}}], "run_times": ["r²SCAN relaxations and elastic bands in our DFT code, for a hop into a vacancy, 3 runs (99 atoms): 32 to 48 s each on one H100.", "searches for lower electronic states, and single points in r²SCAN, PBEsol and RPBE, in our DFT code, 14 runs (99 to 100 atoms): 49 to 164 s each on one H200.", "a search for paths on the learned potential PET-MAD-S 1.6, 4 runs (99 atoms): 324 to 877 s each on 4 vCPUs (AMD EPYC, Intel Xeon).", "r²SCAN relaxations and elastic bands in our DFT code, for a hop into a vacancy, 5 runs (99 atoms): 36 to 58 s each on one H200.", "r²SCAN relaxations in our DFT code, of a guest on the host's site, 4 runs (100 atoms): 190 to 335 s each on 8 vCPUs (AMD EPYC).", "r²SCAN relaxation of an element's crystal in our DFT code, 2 runs (1 atoms): 9 to 11 s each on 8 vCPUs (AMD EPYC).", "PBEsol relaxation of an element's crystal in our DFT code, 2 runs (1 atoms): 7 to 8 s each on 8 vCPUs (AMD EPYC).", "RPBE relaxation of an element's crystal in our DFT code, 2 runs (1 atoms): 6 to 9 s each on 8 vCPUs (AMD EPYC).", "searches for lower electronic states, and single points in r²SCAN, PBEsol and RPBE, in our DFT code (100 atoms): 65 s on one H100."]}